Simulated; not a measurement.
{"material": "amorphous Co₆₈Nb₁₆Si₁₆", "nominal_atomic_percent": {"Co": 68.0, "Nb": 16.0, "Si": 16.0}, "how_its_cells_were_made": "The learned potential PET-OMat-S 1.0 cooled 4 melts of about 100 atoms (starting temperature 1900 to 2100 K) at 21 to 23 K/ps, with its pressure corrected to DFT's, to 45% of their starting temperature, and then to 300 K in a few ps. VASP, in r²SCAN at one k-point, with collinear spin from a ferromagnetic start, then relaxed each glass's atoms and volume at 0 K. So fast a quench leaves more disorder than a real glass has, and the composition may really crystallise or unmix.", "cell": "Number 3 of 4. One cell's values scatter about the glass's.", "atoms_in_the_cell": {"Co": 68, "Nb": 16, "Si": 16}, "structure": {"method": "A learned potential's quench, relaxed in r²SCAN by VASP.", "cubic_cell_side_angstrom": 10.636, "positions_angstrom": {"Co": [[2.21, 6.54, 5.57], [1.39, 5.91, 7.7], [3.14, 4.67, 9.21], [8.62, 6.64, 10.2], [2.15, 10.15, 8.6], [10.61, 6.6, 2.95], [3.69, 5.46, 6.97], [9.05, 2.56, 4.62], [9.33, 1.63, 2.45], [5.75, 7.07, 2.48], [1.45, 5.07, 1.7], [5.47, 3.63, 9.74], [10.57, 10.38, 8.14], [3.86, 2.9, 7.37], [1.72, 10.51, 3.48], [4.21, 7.9, 7.0], [6.85, 10.03, 9.79], [5.79, 4.93, 3.48], [7.74, 9.52, 5.37], [7.34, 0.99, 3.61], [5.25, 10.59, 4.62], [10.63, 7.17, 0.58], [10.51, 3.79, 6.29], [9.94, 1.15, 6.3], [5.49, 2.43, 3.46], [1.45, 2.06, 1.62], [0.82, 9.14, 10.22], [7.29, 5.25, 8.55], [9.24, 8.46, 1.94], [10.54, 0.04, 1.27], [4.34, 2.11, 1.19], [9.13, 9.18, 10.19], [2.24, 3.99, 5.83], [0.83, 8.3, 4.55], [9.18, 4.94, 4.31], [5.43, 0.06, 2.17], [3.12, 8.86, 5.11], [8.15, 2.98, 7.05], [4.48, 9.73, 8.87], [7.02, 3.75, 4.98], [6.15, 9.85, 7.02], [9.89, 8.98, 6.24], [3.39, 1.96, 5.08], [10.24, 2.31, 8.4], [4.93, 8.53, 0.45], [1.62, 1.6, 6.99], [8.82, 0.81, 9.61], [2.4, 6.69, 3.26], [10.38, 3.7, 2.6], [8.1, 7.47, 6.81], [4.35, 6.44, 4.52], [4.64, 4.06, 5.33], [10.41, 6.45, 5.9], [7.8, 3.51, 2.73], [5.64, 8.27, 5.23], [9.61, 2.55, 0.36], [7.07, 6.45, 4.63], [5.69, 1.92, 5.94], [0.79, 1.03, 9.98], [9.02, 7.63, 4.38], [6.27, 6.18, 0.11], [1.6, 8.34, 6.98], [0.96, 3.57, 10.23], [2.33, 7.64, 0.85], [5.92, 6.09, 6.61], [7.81, 4.38, 0.3], [8.08, 10.47, 1.38], [5.66, 4.13, 1.45]], "Nb": [[6.08, 1.36, 8.42], [3.99, 6.03, 1.03], [3.73, 0.11, 6.74], [6.91, 1.96, 0.91], [6.52, 7.84, 8.71], [3.91, 8.76, 2.85], [7.01, 9.01, 3.15], [3.17, 1.75, 9.42], [0.93, 2.09, 4.37], [9.73, 10.23, 3.84], [8.08, 6.1, 2.22], [2.7, 10.33, 0.85], [3.24, 3.91, 3.2], [9.78, 4.81, 8.63], [3.05, 7.69, 9.16], [10.25, 7.64, 8.47]], "Si": [[1.57, 3.59, 8.03], [3.0, 3.69, 0.57], [8.32, 5.23, 6.38], [7.91, 2.96, 9.26], [0.95, 8.73, 2.28], [9.99, 4.94, 0.66], [3.52, 1.1, 3.0], [7.24, 8.21, 0.65], [5.94, 3.84, 7.32], [5.03, 0.31, 10.63], [1.17, 10.34, 5.77], [7.7, 1.01, 5.94], [5.0, 5.78, 8.9], [0.91, 4.94, 4.24], [1.41, 5.84, 10.04], [8.34, 9.71, 7.9]]}}, "density": {"method": "The volume that VASP's r²SCAN gave after the learned potential's quench.", "known_error": "Against 31 measured amorphous metals it was 3% high on average, and its root-mean-square error in a change was 9%.", "g_per_cm3": 8.2}}